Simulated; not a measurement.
{"formula": "Y13Mg2", "space_group": "P-1", "property": "orbital make-up of the electronic states", "method": {"name": "r²SCAN, with Löwdin's projections of the states", "program": "our DFT code", "known_error": "In our tests on 61 crystals, our DFT code and VASP agreed within 0.05 eV on a centre and 1 point on a share nine times in ten, but another choice of orbitals often changes a share by 10 to 60% of itself, and typically moves a centre by 0.1 eV, or by 0.3 for an early metal's d and 0.7 for a metal's p."}, "notes": ["Our DFT code projects the states on free atoms' orbitals, made orthogonal by Löwdin's method, and our own script averages over energy, so counts and shares are approximate.", "A shell's centre is the mean energy of the middle 80% of its filled states, over all its element's atoms, and its marks are the means around their 10% and 90% points. Its count includes its share of the bonds, so a formally empty shell has one too.", "Energies are from the Fermi level, and states are counted down to −17 eV. A shell may have gaps between its marks, so its centre is a mean and needn't be a level. Weight in a distant band can pull a mark far out, and the centre too.", "Densities of states are of both spins, and are converged to about 5%, except beside narrow peaks and in dips. Those at the Fermi level are averaged over about 0.1 eV, so beside a steep edge they take in its tail.", "The rest of the states lies in shells that aren't named, such as most elements' outer s, or in no orbital, as between the atoms. Most metals' empty p shells aren't projected on, so their neighbours' counts and shares take in part of that weight.", "The d shell of Y is wide enough to take in part of the neighbours' states, so its weight in the filled states and at the Fermi level can be too high.", "The remaining notes are on the crystal's structure and ground state.", "r²SCAN can give a metal moments that are too large, or that the real one lacks, and can choose the wrong order."], "caution": "The crystal's structure or ground state is in some doubt; see the notes after the results.", "structure": {"cell": {"a": 6.752, "b": 8.717, "c": 9.134, "alpha": 65.23, "beta": 80.47, "gamma": 82.88}, "sites": [["Y", "1a", 0, 0, 0], ["Y", "2i", 0.13, 0.4748, 0.7469], ["Y", "2i", 0.1895, 0.2304, 0.1589], ["Y", "2i", 0.2517, 0.9428, 0.5756], ["Y", "2i", 0.3084, 0.6643, 0.9731], ["Y", "2i", 0.3654, 0.414, 0.3928], ["Y", "2i", 0.4934, 0.1371, 0.7945], ["Mg", "2i", 0.059, 0.7589, 0.3844]], "relaxed_in": "r²SCAN", "starting_structure": "a calculated one from the Alexandria database"}, "values": {"filled_shells": {"Y 4d": {"electrons_per_atom": 2.1, "centre_eV": -0.95, "lower_mark_eV": -2.2, "upper_mark_eV": -0.2}}, "states_at_the_fermi_level_per_eV_per_atom": 0.82, "mean_states_per_eV_per_atom_in_ranges_from_the_fermi_level": {"−1.5 to 0 eV": 1.11, "−0.3 to 0 eV": 0.98, "0 to 0.3 eV": 1.07, "0 to 1.5 eV": 1.33}, "shares_at_the_fermi_level_percent": {"Y 4d": 83, "the rest": 17}, "states_at_the_fermi_level_per_eV_per_atom_of_its_element": {"Y 4d": 0.78}}, "ground_state": {"method": "r²SCAN", "program": "our DFT code", "energy_above_hull_meV_per_atom": 56, "magnetic_order": "antiferromagnetic"}, "notes_on_the_results": {"notes": ["Within 1.5 eV of the Fermi level the density of states, per eV and atom and averaged over about 0.1 eV, is highest (1.61) at −0.45 eV. Within 1.5 eV of the Fermi level it is lowest (0.82) at the Fermi level.", "The remaining notes are on the crystal's structure and ground state.", "Against the structure on which the magnetic orders were first compared, the lowest one's relaxation strains the crystal by up to 1.4% and shifts atoms by up to 0.10 Å."]}, "run_times": {"this_property": ["Our DFT code, r²SCAN single point with density of states (30 atoms, 80 k-points, 392-point k-mesh for the density of states, spin-polarised): 13 min on 16 vCPUs (AMD EPYC)."]}}